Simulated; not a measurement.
{"formula": "Pb3(SeO3)2I2", "space_group": "C2/c", "property": "band gap", "method": {"name": "HSE06, without phonons or spin–orbit coupling, but for the values that name the coupling", "program": "dft", "known_error": "In our tests on ten halides of Tl or Pb, HSE06 without spin–orbit coupling missed the measured gap by 0.3 eV on average, either way."}, "notes": ["The change that spin–orbit coupling makes to the gap is from HSE06 made self-consistent with it.", "HSE06's band edges weren't searched for again with the coupling, so its gap with that may really be narrower.", "In our tests on five halides of Tl or Pb, HSE06's gap with the coupling was 0.4 to 1.0 eV narrower than the measured one.", "Coordinates of k are in the reciprocal axes of the conventional cell."], "caution": "The crystal's structure or ground state is in some doubt; see the notes after the results.", "structure": {"cell": {"a": 13.522, "b": 5.794, "c": 14.618, "beta": 93.76}, "sites": [["Pb", "4e", 0, 0.0772, 0.25], ["Pb", "8f", 0.2056, 0.4758, 0.8455], ["Se", "8f", 0.1018, 0.491, 0.6313], ["I", "8f", 0.1403, 0.0109, 0.946], ["O", "8f", 0.0171, 0.4515, 0.3501], ["O", "8f", 0.1368, 0.2683, 0.7043], ["O", "8f", 0.1555, 0.2853, 0.1978]], "relaxed_in": "r²SCAN", "starting_structure": "a calculated one from the Materials Project"}, "values": {"band_gap_eV": 3.67, "gap_type": "direct", "valence_top_at": "zone-boundary point k = (1, 0, 0)", "conduction_bottom_at": "zone-boundary point k = (1, 0, 0)", "least_direct_gap_eV": 3.67, "band_gap_with_spin_orbit_eV": 3.15, "gap_type_with_spin_orbit": "indirect", "least_direct_gap_with_spin_orbit_eV": 3.2}, "ground_state": {"method": "r²SCAN", "program": "dft", "energy_above_hull_meV_per_atom": 0, "band_gap_eV": 3.16, "band_gap_with_spin_orbit_eV": 2.65, "magnetic_order": "none"}, "notes_on_the_results": {"notes": ["The remaining notes are on the crystal's structure and ground state.", "The ground state's band edges weren't searched for again with spin–orbit coupling, so its gap with that may be too wide."]}, "run_times": {"this_property": ["HSE06 single point with band energies, 2 runs (26 atoms): 23 s (9 k-points, bands at 1 k-point) and 44 s (12 k-points, bands at 6 k-points) on 16 vCPUs (AMD EPYC).", "HSE06+SOC single point with band energies (26 atoms, 9 k-points, bands at 1 k-point): 86 s on 32 vCPUs (AMD EPYC).", "Together these used 64 vCPU-minutes."]}}